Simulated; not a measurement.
{"step": "Ru(C2H5)Cp(CO)2* + O* → Ru(C2H5)Cp(CO)* + CO2*", "covered_by": "O*, 12 in the cell, or 7.5 a nm²", "abbreviations": {"Cp": "cyclopentadienyl, C5H5"}, "face": "Ru(0001)", "about": "Part of a network of reactions for the thermal atomic layer deposition of Ru on itself. The slab was cut from the crystal at rev-vdW-DF2's lattice (a = 2.711, c = 4.276 Å), and is 6.4 Å thick, with its lowest 50% of atoms held. In rev-vdW-DF2's tests of this slab with Cl, CO and an adatom, a finer k-mesh than the energies' moved an energy of adsorption by up to 0.01 eV (0.5%), a wider cell (where the site was the same) by 0.01 eV (0.6%), and more held layers by 0.07 eV (3.3%), where the percentages are of those energies' mean size.", "method": "Plane-wave PAW DFT in our DFT code. rev-vdW-DF2 made the structures and vibrations, from starts that learned potentials proposed, and r²SCAN+rVV10, optB88-vdW and RPBE are single points on those structures. optB88-vdW is close kin to rev-vdW-DF2, so their agreement shows little. RPBE has no dispersion, so it binds large fragments too weakly, to the slab and to each other. A star marks what is adsorbed. Energies are electronic, with no zero-point energy unless they say so. PET-MAD ran with D3 dispersion. The slab is Ru100, with its lowest 50 atoms held, in a cell of 1.59 nm² by 25 Å, with a dipole correction. Its k-mesh is 2×2 shifted for structures and 3×3 shifted for energies, which are extrapolated from a Gaussian smearing of 0.2 eV. Each energy had a search for lower electronic states. rev-vdW-DF2's also tested for a magnet, and the other methods have spin only where it found one. In a bond or a structure the slab's atoms are marked (s) and the layer's (l), and z is from the slab's highest atom under the layer alone. Atoms count as bonded within 1.22 times the sum of their covalent radii plus 0.1 Å, and hollows of different stacking aren't told apart. Wavenumbers are with the slab held still, so by the reduced mass the stretch of a bond to one of its atoms is too low, by up to about half where that atom is much the lighter. The layer is held still too, so the stretch of a heavy atom's bond to one of its light atoms can be several times too low. The layer's copies are spectators, and whatever the equation names is added to them. Every structure has that same count, which stay whole on the slab but are arranged anew, and its energy is taken against the layer alone, as its own search arranged it, which needn't be the lowest way. What is added can squeeze the spectators into the rest of a small cell, which can cost more than on a wide face at this coverage. Only a metal atom that is added, bare or in a complex, may bond to spectators, and not if one of its ligands is their like. Any other bond to one counts as another species, and so as another step. Whether such a layer would form, or last at a process's temperature, isn't tested here. Each reactant and product is at its lowest found, in a cell of its own with the whole layer. But Ru(C2H5)Cp(CO)2* was sought by landing the free molecule, so a lower form may lie behind a barrier. A path may pass through such a form, and the values still count from the given one.", "the_layer_alone_in_rev-vdW-DF2": {"copies_by_their_bonds": {"O to 3 Ru": 12}}, "search": "The learned potential PET-MAD began 36 scans and 80 guesses with the bonds half made, tried tops in 160 further arrangements of the spectators, and refined the lowest. Another search began from a low pose of Ru(C2H5)Cp(CO)2* that DFT had relaxed. DFT tried only the lowest few paths, and a lower one may exist. Moves between sites, of the spectators too, are taken to be faster than the step.", "known_errors": ["Against 15 barriers of small molecules on Ru, Rh, Ir and NiAl, derived from measurements (three are those of functionals that match molecular beams, one of them RPBE), the mean absolute error was 0.41 eV (46% of the mean size) in rev-vdW-DF2, 0.50 (55%) in r²SCAN+rVV10, 0.35 (39%) in optB88-vdW and 0.16 (18%) in RPBE. On average rev-vdW-DF2 put the 7 from the gas 0.56 eV (77%) too low, the 5 splittings on the surface 0.29 eV (31%) too low and the 3 recombinations 0.28 eV (22%) too high. In rev-vdW-DF2, 29 differences between them of over 0.2 eV (0.87 on average) were 58% off, and 86% had the right sign. So rev-vdW-DF2 missed our pass mark (0.2 eV and 25%, with differences under 50% off and 85% right in sign). RPBE met it. Trends between faces are barely tested. No measured case had a halogen, a precursor or a large ligand, or was on Mo or a silicide.", "In all 26 whole reactions that were checked against tabulated enthalpies (of metal halides, carbonyls and RuO₄), all four methods put the way from the gaseous precursor to the film too far uphill, by a mean 1.6 to 1.9 eV a molecule (47% to 57% of the mean size). Their spread doesn't show this error, and how it's shared among the steps is unknown.", "That check is of clean faces. Among spectators only two values were checked, water's binding among O on Ru and CO's barrier to burning among O on Rh (with 0.44 of a layer, against the measured 0.5), and the mean absolute error was 0.18 eV (20% of the mean size) in rev-vdW-DF2, 0.33 (37%) in r²SCAN+rVV10, 0.18 (21%) in optB88-vdW and 0.27 (30%) in RPBE. These are too few for a pass.", "A lower arrangement may exist. A fragment that is no step's reactant has seldom had such a start.", "Of 161 random states and tops on covered faces, a search twice as long from another seed found one lower by over 0.1 eV for 29 (18%), by 1.12 eV at most, and only a higher one for 25. It found one for 1 of the 2 that had none.", "In 14 random cases with no spin in the narrower cells, VASP's r²SCAN+rVV10 gave the saddles' heights over their two ends within 0.008 eV of this program's on average (1.0% of their mean size), and 0.04 eV at worst."], "outcome": "The top is a saddle that was converged on DFT's forces, with a negative curvature along its mode. DFT relaxations from its two sides gave the structures before and after it. Those could stop at 0.05 eV/Å, so either may be a shelf and no true minimum.", "top_above_the_reactants_eV": {"covered": {"rev-vdW-DF2": 1.99, "r²SCAN+rVV10": 1.95, "optB88-vdW": 1.91, "RPBE": 2.28, "range": "0.37 eV, 18% of their mean size (0.08 eV without RPBE)"}, "clean": {"rev-vdW-DF2": 1.56, "r²SCAN+rVV10": 1.67, "optB88-vdW": 1.53, "RPBE": 1.62}}, "rise_of_the_top_from_the_clean_face_eV": {"rev-vdW-DF2": 1.8, "r²SCAN+rVV10": 1.91, "optB88-vdW": 1.7, "RPBE": 1.97, "range": "0.27 eV, 15% of their mean size (0.21 eV without RPBE)", "signs": "agree"}, "rates": {"about": "By transition-state theory, at kT/h over the highest in free energy of the top and the two sides, with no tunnelling, diffusion or count of equivalent paths. Where two fragments meet, a constant is per site, and is to be multiplied by both coverages. The adsorbate's atoms vibrate harmonically on a rigid slab, with imaginary modes and those under 50 cm⁻¹ raised to that, which understates the entropy of what is loosely bound. They leave out the layer's own vibrations and the entropy of its arrangements. The products apart have no energy here, so no rise to them is counted.", "°C": [200, 300, 400], "forward": {"rev-vdW-DF2_zero_point_change_to_the_top_eV": -0.04, "rev-vdW-DF2_prefactor_over_the_top_at_300_°C_per_s": "6.2e+12", "log10_rate_constant_per_s": {"rev-vdW-DF2": [-8.1, -4.4, -1.8], "r²SCAN+rVV10": [-7.7, -4.0, -1.5], "optB88-vdW": [-7.2, -3.7, -1.2], "RPBE": [-11.1, -6.9, -3.9], "range": [3.9, 3.2, 2.7], "range_without_RPBE": [0.9, 0.7, 0.6]}}}, "in_rev-vdW-DF2": {"apart": {"Ru(C2H5)Cp(CO)2*": "Ru to 3 Ru; C to 3 Ru (×2); O to 1 Ru (×2)", "O*": "O to 3 Ru"}, "along_the_path": {"before": {"eV_against_the_top_on_the_structures_mesh": -1.25, "parting_Ru1–C21_Å": 2.18, "forming_C21–O23_Å": 2.92, "bonded": "Ru to 3 Ru; H to 1 Ru; C to 1 Ru (×2); O to 3 Ru"}, "top": {"eV_against_the_top_on_the_structures_mesh": 0.0, "parting_Ru1–C21_Å": 3.01, "forming_C21–O23_Å": 1.75, "bonded": "Ru to 3 Ru; H to 1 Ru; C to 1 Ru; C to 2 Ru; O to 2 Ru"}, "after": {"eV_against_the_top_on_the_structures_mesh": -0.27, "parting_Ru1–C21_Å": 3.07, "forming_C21–O23_Å": 1.38, "bonded": "Ru to 3 Ru; H to 1 Ru; C to 1 Ru; O to 1 Ru; C to 2 Ru; O to 2 Ru"}}, "at_the_top": {"bonds_to_the_slab_Å": {"Ru1–Ru(s)": [2.65, 2.86, 2.91], "H3–Ru(s)": [1.93], "C19–Ru(s)": [2.02], "C21–Ru(s)": [2.03, 2.41], "O23–Ru(s)": [2.01, 2.05]}, "own_bonds_Å": {"Ru1–C2": 2.22, "C2–H3": 1.14, "C2–C5": 1.52, "Ru1–C9": 2.34, "Ru1–C11": 2.25, "C9–C11": 1.43, "Ru1–C13": 2.21, "C11–C13": 1.44, "Ru1–C15": 2.26, "C13–C15": 1.44, "Ru1–C17": 2.33, "C9–C17": 1.43, "C15–C17": 1.42, "Ru1–C19": 1.93, "C19–O20": 1.21, "C21–O22": 1.18, "C21–O23": 1.75}, "bader_charge_e": -0.69, "bader_charges_e": {"Ru1": 0.62, "C2": -0.14, "C5": 0.03, "C9": -0.08, "C11": -0.07, "C13": -0.09, "C15": -0.08, "C17": -0.06, "C19": 0.65, "O20": -1.09, "C21": 0.96, "O22": -1.12, "O23": -0.76}, "work_function_eV": {"the_layer_alone": 6.06, "with_it": 5.08}, "wavenumbers_cm-1": "451i 57 71 81 104 119 127 139 145 153 178 186 204 217 257 279 287 309 326 342 357 413 415 439 443 472 544 563 569 579 616 806 815 826 852 869 878 923 943 967 995 999 999 1047 1056 1111 1113 1245 1257 1316 1344 1344 1355 1406 1413 1433 1439 1609 1775 2476 2926 2980 2994 3036 3134 3146 3151 3174 3186", "to_the_nearest_spectators_Å": ["H10–O(l) 2.50", "O20–O(l) 2.69", "H12–O(l) 2.76"], "structure_Å": "Ru1 0.00 0.00 2.28; C2 -0.30 -2.17 2.64; H3 -0.81 -2.57 1.71; H4 0.69 -2.64 2.70; C5 -1.18 -2.68 3.78; H6 -2.20 -2.28 3.75; H7 -0.73 -2.46 4.76; H8 -1.26 -3.78 3.70; C9 0.25 2.11 3.26; H10 0.36 3.05 2.73; C11 1.30 1.23 3.66; H12 2.36 1.37 3.44; C13 0.71 0.13 4.37; H14 1.26 -0.70 4.81; C15 -0.70 0.34 4.40; H16 -1.45 -0.30 4.86; C17 -0.98 1.56 3.72; H18 -1.97 1.96 3.53; C19 1.72 -0.67 1.75; O20 2.80 -1.00 2.21; C21 -2.91 -0.59 1.79; O22 -3.17 -0.10 2.84; O23 -4.00 -1.92 1.50; Ru(s) 0.94 -0.63 -0.11; Ru(s) -0.39 1.67 0.00; Ru(s) -1.81 -0.60 0.08; Ru(s) -0.43 -2.93 -0.15; Ru(s) -4.48 -0.65 -0.05; Ru(s) -3.16 -2.89 -0.06; O(l) -0.45 4.87 1.22; O(l) 4.94 0.21 1.13; O(l) 3.53 2.48 1.21"}}, "notes": ["Some of the clean face's values are from a cell of another width."], "doubts": ["Some of these results are doubtful; see the notes after them."], "notes_on_the_results": {"doubts": ["In rev-vdW-DF2 1 of 6 starts of Ru(C2H5)Cp(CO)2* didn't stay as they were. The lowest of those became Ru(C2H5)Cp(CO)* + CO*, 0.02 eV below the given state, which may be short-lived.", "On the clean face, past the top the new bond has formed, but the products are still joined. DFT didn't follow the rest of the way, so the barrier may be too low."]}, "run_times": ["a search for a fragment's layers with the learned potential PET-MAD (137 atoms): 3,325 s on 16 vCPUs (AMD EPYC).", "anneals by molecular dynamics, and relaxations with a learned potential, and not DFT (112 atoms): 113 s on one shared H100.", "relaxations with a learned potential, and not DFT (112 atoms): 1 s on one shared H100.", "rev-vdW-DF2 relaxation of a slab in our DFT code, 4 runs (112 atoms): 83 to 99 s each on 16 vCPUs (AMD EPYC).", "rev-vdW-DF2 single point on a slab in our DFT code, with a search for lower electronic states, 3 runs (112 atoms): 46 to 923 s each on 16 vCPUs (AMD EPYC).", "a search for a fragment's poses with the learned potential PET-MAD (122 atoms): 853 s on 16 vCPUs (AMD EPYC).", "a search for a step's saddles with the learned potential PET-MAD, 3 runs (123 to 135 atoms): 2,298 to 6,372 s each on 16 vCPUs (AMD EPYC, Intel Xeon).", "a search for a fragment's poses among spectators with the learned potential PET-MAD (134 atoms): 793 s on 16 vCPUs (AMD EPYC).", "rev-vdW-DF2 search for a saddle and its ends in our DFT code, with the learned potential PET-MAD choosing the steps, 2 runs (135 atoms): 1,528 to 1,643 s each on 16 vCPUs (AMD EPYC).", "r²SCAN+rVV10 single point on a slab in our DFT code, with a search for lower electronic states, 2 runs (112 to 135 atoms): 363 to 603 s each on 16 vCPUs (AMD EPYC, Intel Xeon).", "optB88-vdW single point on a slab in our DFT code, with a search for lower electronic states, 2 runs (112 to 135 atoms): 110 to 168 s each on 16 vCPUs (AMD EPYC, Intel Xeon).", "RPBE single point on a slab in our DFT code, with a search for lower electronic states, 2 runs (112 to 135 atoms): 75 to 80 s each on 16 vCPUs (AMD EPYC).", "a run of our DFT code that needed more memory (135 atoms): 1,986 s on 16 vCPUs (Intel Xeon).", "rev-vdW-DF2 single point on a slab in our DFT code, with a search for lower electronic states (135 atoms): 2,502 s on 32 vCPUs (Intel Xeon).", "rev-vdW-DF2 force constants of an adsorbate by finite differences in our DFT code, 4 runs (135 atoms): 1,600 to 2,212 s each on 16 vCPUs (AMD EPYC, Intel Xeon)."]}